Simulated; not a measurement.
{"formula": "Mn2SnSe4", "space_group": "Pnma", "property": "band gap and magnetic moments under pressure", "method": {"name": "r²SCAN+rVV10, from cells of slightly less and more volume with the shape and atoms relaxed, at 0 K", "program": "dft", "known_error": "In our tests of r²SCAN on nine mostly stiff crystals without moments, the gap's dE/d ln V was on average 1.0 eV from the measured one and its dE/dP 7 meV per GPa, though a soft crystal's error per GPa can be many times that, and those tests say nothing of a magnet's slopes."}, "notes": ["The slopes leave out spin–orbit coupling, which can change them.", "The remaining notes are on the crystal's structure and ground state.", "Without a U, the gap in r²SCAN+rVV10 of a compound with moments on an open d shell can be several times too narrow.", "r²SCAN+rVV10 can choose the wrong magnetic order, or give one to a crystal that really has none."], "values": {"gap_slope_with_pressure_meV_per_GPa": -59.4, "gap_slope_with_log_volume_eV": 3.03, "least_direct_gap_slope_with_log_volume_eV": 3.05, "log_moment_slope_with_log_volume": 0.17, "hydrostatic_bulk_modulus_GPa": 51.0}, "structure": {"cell": {"a": 13.452, "b": 7.789, "c": 6.496}, "sites": [["Mn", "4a", 0, 0, 0], ["Mn", "4c", 0.2309, 0.25, 0.5009], ["Sn", "4c", 0.4116, 0.25, 0.0801], ["Se", "4c", 0.081, 0.25, 0.244], ["Se", "4c", 0.4078, 0.25, 0.694], ["Se", "8d", 0.1701, 0.0019, 0.7626]], "relaxed_in": "r²SCAN+rVV10", "starting_structure": "a calculated one from the Materials Project"}, "ground_state": {"method": "r²SCAN+rVV10", "program": "dft", "energy_above_hull_meV_per_atom": 35, "band_gap_eV": 0.54, "band_gap_with_spin_orbit_eV": 0.54, "magnetic_order": "antiferromagnetic"}, "notes_on_the_results": {"notes": ["With 2% less and more volume (steps of 0.02 in ln V), and the shape and atoms relaxed, in the same magnetic order, the pressure changes by +1.06 and −0.98 GPa, which is a bulk modulus of 51.0 GPa. Each 1% of volume changes a by 0.38%, b by 0.40% and c by 0.22%.", "The r²SCAN+rVV10 gap changes by −61 meV when squeezed and by +60 meV when stretched, so dE/d ln V is 3.03 eV and dE/dP is −59.4 meV per GPa.", "The least direct gap changes by −62 meV when squeezed and by +60 meV when stretched, so its dE/d ln V is 3.05 eV and its dE/dP is −59.9 meV per GPa.", "The integral of the spin density's size, which is 1.36 μB per atom, changes by −0.36% when squeezed and by +0.34% when stretched, so d ln m/d ln V is 0.17."]}, "run_times": {"this_property": ["r²SCAN+rVV10 relaxation in a fixed cell, 6 runs (28 atoms, 72 k-points, spin-polarised): from 90 s (3 steps) to 4.4 min (4 steps) on 16 vCPUs (Intel Xeon), summing to 18 min.", "r²SCAN+rVV10 single point with band energies, 3 runs (28 atoms, 72 k-points, bands at 42 k-points, spin-polarised): 43 to 83 s each on 16 vCPUs, summing to 3.5 min.", "Together these used 5.8 vCPU-hours."]}}